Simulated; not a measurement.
{"title": "A matched pair for the selective deposition of HfO₂: HfCl₄, with EtOH as the inhibitor, on oxidised Cu and on SiO₂", "precursor": "HfCl₄ [hafnium tetrachloride]", "inhibitor": "EtOH [ethanol]", "co-reactant": "H₂O [water]", "series": ["Selective deposition: HfCl₄ [hafnium tetrachloride], after EtOH [ethanol], on two surfaces. The first is each member in turn, and the second is amorphous SiO₂ with 4.1 OH per nm²", "Selective deposition: HfCl₄ [hafnium tetrachloride], after each inhibitor, on two surfaces. The first is Cu₂O(100) with 5.6 bridging OH per nm² (a model of copper's native oxide), and the second is amorphous SiO₂ with 4.1 OH per nm²"], "method": "Plane-wave PAW DFT, on periodic slabs. Learned potentials quenched any glass and proposed the poses and paths, and r²SCAN+rVV10 refined the lowest, so it gives the structures, bond lengths and charges. The other functionals' energies are single points on those structures, with hybrids only where the slab has a gap. A lower pose or path may exist, and only a few sorts of first reaction were searched. On a layer those were up to three sorts at what is left of the surface, and one attack on the inhibitor.", "known_errors": "Such calculations failed our test of whether they predict a measured selectivity. A kinetic rule, which we fixed beforehand, turned their energies into a call of growth on one surface, on the other, or with no selectivity. It was right for 22 of 50 published cases (44%), where always saying “no selectivity” is right for 25. Of the 25 selective cases it got 6 and had 3 backwards, and it called 9 of the other 25 selective. Where all the functionals agreed it was right for 19 of 38. On 24 further cases it got 11, as does that same guess. This tests the slabs, the energies and that rule together, and says nothing of any one energy's accuracy. The simpler comparisons of rates that are given here weren't tested themselves, and neither they nor the methods' agreement should be read as a forecast of whether or where a film grows. Each surface is one small, ideal patch, which is taken to stay as it is. A rate is that of the most reactive site that was found, however scarce, so a face with few such sites can seem as reactive as one with many. Steps, grain boundaries, dirt, later reactions, the precursor's decomposition in the gas and the growth of nuclei are left out, so a ratio of first steps' rates isn't a film's selectivity. This method's transition states missed our check against measurements: r²SCAN+rVV10 put 18 of 19, mostly of small molecules on silicon and metals, lower against the gas than experiments do, and was off by 0.38 eV on average (76% of their mean size, or 3.7 decades in a rate at 250 °C), and rev-vdW-DF2 by 0.30 eV (59%). A second check judged r²SCAN+rVV10's mean errors by pass marks that we fixed beforehand. Its measurements are mostly of small molecules, and its desorptions mostly of weakly bound ones, near 200 K. The 55 free-energy barriers to desorption from metals were 22% off, mostly too high, which passes, but is no better than guessing one value for all (rev-vdW-DF2 was 30% off, mostly too low, and misses). Without Au and Ag r²SCAN+rVV10's error is 32%, which would miss. The 31 on bare oxides and graphite were 18% off, which passes (rev-vdW-DF2 was 29% off, and misses). The 20 prefactors of desorption were 1.5 decades off, mostly too high, which only just passes, but is no better than guessing one value for all. The 16 free-energy barriers to a first reaction on metals were 26% off, mostly too low, which misses (rev-vdW-DF2 was 26% off, mostly too low, and misses). The 14 free-energy barriers to a layer's decomposition on metals were 51% off, mostly too high, which misses, and is no better than guessing one value for all (rev-vdW-DF2 was 50% off, and misses). The worst was four times too high, in a perfect layer that left its fragments no free site, and 3 more layers gave no value. The 10 chances that a precursor reacts at a collision were 4.2 decades off, too high in 8, which misses, and is no better than guessing one value for all (rev-vdW-DF2 was 4.0 decades off, too high in 8, and misses). About half of those references are our estimates from the dose that saturates a face, whereas the calculation is for its best site. The 12 chances that H₂ or CH₄ reacts at a collision with a metal were 1.6 decades off, too high in 12, which passes (rev-vdW-DF2 was 1.0 decades off, too high in 10, and passes). The 43 full layers' densities were 27% off, which misses. On metals the outcome was right for 42 of 43 molecules that react on heating, and 18 of 27 that leave whole, which misses. Another 5 of its slowest cases hadn't ended. No rate was checked for a precursor of Mo, Ru or Hf, on a native oxide, or for any precursor on a layer. The SiO₂ slab isn't in its lowest form. The values here count from the slab as it was prepared, unless they say otherwise.", "definitions": "Energies are electronic ones, in eV, with no zero-point term. A binding energy, a top and a reaction energy count from the surface and the molecule apart, and are negative where they lie lower. A reaction's top is its highest saddle, or what stands in for one, and its products may lie higher still. Its barrier is that top above the whole molecule's bound state, as it's given. No barrier was searched between that state and the gas or a path's start, so the desorption barrier is taken as the binding's size. A reaction's values are those of the site where its path was followed, and its product may lie lower at another. A table of the fastest reaction's rates takes each method's own fastest at each temperature. But on a layer each reaction's way in from the gas was followed too, and gives the top where it's the harder step. A layer's loss counts from the intact layer, with any co-reactant apart. It's that of one of the better-held molecules, so a weaker one may go sooner, and the last ones later. A method that has no value for it is given r²SCAN+rVV10's in the fates. Those and the uptakes are a freshly dosed layer's, before any co-reactant. A star marks what is bound to the surface, and ·H a molecule or ligand that has taken up a hydrogen.", "rates": {"about": "Rates are by transition-state theory, from each named method's energies on r²SCAN+rVV10's structures, with a value for each temperature. The spread is the range of the methods' logarithms. rev-vdW-DF2 and optB88-vdW are close kin, so their agreement shows little. Gases are ideal, with their translation, rigid rotation, symmetry number and spin. Calculated vibrations are r²SCAN+rVV10's harmonic ones, of the whole molecule and of the surface's light atoms that it engages. A small imaginary one counts as real, and any under 50 cm⁻¹ is raised to that. Vibrations from the clean face are r²SCAN+rVV10's harmonic ones for the same sort of state without the inhibitor, so they leave out any entropy that crowding takes. Estimated vibrations come from a rule of ours, which turns a gas's rigid motions into soft vibrations and is fitted to calculated ones, so their prefactors are only typical ones. On 919 calculated states, most of them outside that fit, it misses the free energy's thermal part by 12% on average (about 13-fold in a rate at 280 °C), and by far more with bulky ligands, so it's shifted to match a like calculated state where there is one. Every site is taken to cover 0.2 nm², to match the calculated one, to ignore its neighbours and to trap each molecule that strikes it while it's empty. Desorption follows from that by detailed balance. “At once” marks a constant over kT/h, about 10¹³ s⁻¹, where this theory fails and no spread is given. A reaction's rate is how fast an unreacted site is converted for good, if that were its only reaction. A product can fall back until its by-product leaves, or until a further step uses it up, which is assumed to take a second. Only the time that a site spends unreacted is counted, so a rate can exceed that step's. A layer's group that leaves as a molecule counts as lost only once it's in the gas. The rate includes the wait for a molecule, so it can't exceed the collisions, and methods that all reach that limit may still differ on the barrier. Tunnelling, other conformers and a weakly bound molecule's free gliding are left out, so the spread isn't the whole error. These are single steps on an ideal face, and not rates of growth.", "celsius": [150, 250, 350], "pressures_Pa": {"precursor": 10, "inhibitor": 100, "co-reactant": 100}}, "surfaces": {"oxidised Cu": {"is": "Cu₂O(100) with 5.6 bridging OH per nm² (a model of copper's native oxide)", "note": "A real native oxide is disordered, can have Cu(II) at its top, and has the metal beneath it. This slab has none of those, and no Cu that lacks a bond.", "slab's_band_edges_from_the_vacuum_eV": {"r²SCAN+rVV10": {"highest_filled": -4.15, "lowest_empty": -3.0}, "HSE06-D3(BJ)": {"highest_filled": -4.9, "lowest_empty": -2.5}}}, "SiO₂": {"is": "amorphous SiO₂ with 4.1 OH per nm²", "note": "This is one patch of 1.5 nm² of one glass, whose sites differ from each other and from other patches'. It has strained small rings, and hollows about 5 Å deep.", "slab's_band_edges_from_the_vacuum_eV": {"r²SCAN+rVV10": {"highest_filled": -8.15, "lowest_empty": -1.93}, "HSE06-D3(BJ)": {"highest_filled": -9.09, "lowest_empty": -1.75}}}}, "precursor_on_the_clean_surfaces": {"oxidised Cu": {"cell": "1.43 nm², 120 atoms before the gas, 1×1 k-points and 540 eV", "whole_molecule": {"held_by": "2 bonds between its Hf and the face's O and 2 hydrogen bonds between its Cl and the face's H", "shortest_distances_Å": {"its Hf to the face's O": 2.3, "its Cl to the face's H": 2.31}, "its_most_stretched_bond": "Hf–Cl, by 6%", "bader_charge_of_the_bound_molecule_e": -0.11, "binding_energy_eV": {"r²SCAN+rVV10": -1.81, "rev-vdW-DF2": -1.35, "optB88-vdW": -1.54, "HSE06-D3(BJ)": -1.92, "spread": "0.57 eV (31%)"}, "vibrations": "calculated", "desorption": {"log10_prefactor_per_second_at_250_C": 17.1, "log10_rate_constant_per_second": {"r²SCAN+rVV10": [-3.2, 0.7, 3.3], "rev-vdW-DF2": [2.3, 5.2, 7.1], "optB88-vdW": [0.0, 3.3, 5.5], "HSE06-D3(BJ)": [-4.5, -0.3, 2.5], "spread": [6.8, 5.5, 4.6]}}}, "fastest_reaction_by_r²SCAN+rVV10_at_250_C": {"equation": "O–H* + HfCl₄ → O–HfCl₃* + HCl", "sort": "exchange of its Cl with the face's O–H", "lengths_at_its_top_Å": {"O–H, parting": 1.74, "H–Cl, forming": 1.33, "Hf–O, forming": 2.01}, "barrier_eV": {"r²SCAN+rVV10": 0.89, "rev-vdW-DF2": 0.83, "optB88-vdW": 0.86, "HSE06-D3(BJ)": 1.0, "spread": "0.17 eV (19%)"}, "reaction_energy_with_the_by_product_in_the_gas_eV": {"r²SCAN+rVV10": -0.87, "rev-vdW-DF2": -0.58, "optB88-vdW": -0.71, "HSE06-D3(BJ)": -0.97, "spread": "0.39 eV (45%)"}, "desorption_barrier_of_the_by_product_eV": "The products lie under 0.1 eV higher apart than where the path ended, which may be a strained state.", "vibrations": "calculated and estimated", "log10_prefactor_per_second_at_250_C": 13.2}, "log10_rate_of_the_fastest_reaction_per_site_per_second": {"r²SCAN+rVV10": [3.3, 4.1, 4.1], "rev-vdW-DF2": [3.8, 4.0, 3.7], "optB88-vdW": [3.6, 4.1, 4.0], "HSE06-D3(BJ)": [3.9, 3.9, 4.1], "spread": [0.6, 0.2, 0.4]}, "other_reactions": [{"equation": "HfCl₄ → HfCl₃* + Cl*, with one of the face's OH pulled off it and onto the Hf", "r²SCAN+rVV10": {"reaction_energy_eV": -2.0}, "notes_on_the_results": {"doubts": ["At 250 °C its product mostly falls back.", "A path with a saddle 0.17 eV lower was passed over, for its poorer product or its other stages."]}}]}, "SiO₂": {"cell": "1.45 nm², 101 atoms before the gas, 1×1 k-points and 540 eV", "whole_molecule": {"held_by": "2 bonds between its Hf and the face's O and 2 hydrogen bonds between its Cl and the face's H", "shortest_distances_Å": {"its Hf to the face's O": 2.32, "its Cl to the face's H": 2.36}, "its_most_stretched_bond": "Hf–Cl, by 6%", "bader_charge_of_the_bound_molecule_e": -0.04, "binding_energy_eV": {"r²SCAN+rVV10": -1.32, "rev-vdW-DF2": -1.03, "optB88-vdW": -1.28, "HSE06-D3(BJ)": -1.36, "ωB97M-V": -1.44, "spread": "0.41 eV (31%)"}, "vibrations": "calculated", "desorption": {"log10_prefactor_per_second_at_250_C": 17.4, "log10_rate_constant_per_second": {"r²SCAN+rVV10": [3.0, 5.7, 7.6], "rev-vdW-DF2": [6.4, 8.5, 9.9], "optB88-vdW": [3.5, 6.2, 8.0], "HSE06-D3(BJ)": [2.5, 5.4, 7.3], "ωB97M-V": [1.6, 4.6, 6.7], "spread": [4.8, 3.9, 3.2]}}}, "fastest_reaction_by_r²SCAN+rVV10_at_250_C": {"equation": "O–H* + HfCl₄ → O–HfCl₃* + HCl", "sort": "exchange of its Cl with the face's O–H", "lengths_at_its_top_Å": {"O–H, parting": 1.39, "H–Cl, forming": 1.43, "Hf–O, forming": 2.1}, "barrier_eV": {"r²SCAN+rVV10": 0.59, "rev-vdW-DF2": 0.57, "optB88-vdW": 0.59, "HSE06-D3(BJ)": 0.63, "ωB97M-V": 0.72, "spread": "0.15 eV (25%)"}, "reaction_energy_with_the_by_product_in_the_gas_eV": {"r²SCAN+rVV10": -0.56, "rev-vdW-DF2": -0.43, "optB88-vdW": -0.59, "HSE06-D3(BJ)": -0.66, "ωB97M-V": -0.67, "spread": "0.24 eV (43%)"}, "desorption_barrier_of_the_by_product_eV": {"r²SCAN+rVV10": 0.5, "rev-vdW-DF2": 0.4, "optB88-vdW": 0.49, "HSE06-D3(BJ)": 0.43, "ωB97M-V": 0.49, "spread": "0.10 eV (20%)"}, "vibrations": "calculated", "log10_prefactor_per_second_at_250_C": 12.5}, "log10_rate_of_the_fastest_reaction_per_site_per_second": {"r²SCAN+rVV10": [4.2, 4.1, 4.0], "rev-vdW-DF2": [4.1, 3.7, 3.1], "optB88-vdW": [4.2, 4.1, 4.0], "HSE06-D3(BJ)": [4.2, 4.1, 4.0], "ωB97M-V": [4.1, 4.1, 4.0], "spread": [0.1, 0.4, 0.9]}}}, "inhibitor_on_the_clean_surfaces": {"oxidised Cu": {"cell": "1.43 nm², 120 atoms before the gas, 1×1 k-points and 540 eV", "whole_molecule": {"held_by": "1 hydrogen bond between its O and the face's H and 1 hydrogen bond between its H and the face's O", "shortest_distances_Å": {"its O to the face's H": 1.78, "its H to the face's O": 1.92}, "bader_charge_of_the_bound_molecule_e": -0.01, "binding_energy_eV": {"r²SCAN+rVV10": -0.78, "rev-vdW-DF2": -0.67, "optB88-vdW": -0.76, "HSE06-D3(BJ)": -0.74, "spread": "0.11 eV (14%)"}, "vibrations": "calculated", "desorption": {"log10_prefactor_per_second_at_250_C": 16.6, "log10_rate_constant_per_second": {"r²SCAN+rVV10": [8.6, 10.1, 11.1], "rev-vdW-DF2": [9.8, 11.1, 12.0], "optB88-vdW": [8.7, 10.2, 11.2], "HSE06-D3(BJ)": [8.9, 10.4, 11.4], "spread": [1.2, 1.0, 0.9]}}}, "fastest_reaction_by_r²SCAN+rVV10_at_250_C": {"equation": "OH* + EtOH → OEt* + H₂O", "doubts": ["Some of these results are doubtful; see the notes after them."], "sort": "condensation of its O–H with the face's O–H group", "lengths_at_its_top_Å": {"O–H, parting": 1.02, "O–H, forming": 1.53, "Cu–O, forming": 2.27}, "barrier_eV": {"r²SCAN+rVV10": 0.72, "rev-vdW-DF2": 0.74, "optB88-vdW": 0.74, "HSE06-D3(BJ)": 0.91, "spread": "0.19 eV (26%)"}, "reaction_energy_with_the_by_product_in_the_gas_eV": {"r²SCAN+rVV10": -0.18, "rev-vdW-DF2": -0.14, "optB88-vdW": -0.21, "HSE06-D3(BJ)": -0.19, "spread": "0.07 eV (39%)"}, "desorption_barrier_of_the_by_product_eV": {"r²SCAN+rVV10": 0.53, "rev-vdW-DF2": 0.38, "optB88-vdW": 0.42, "HSE06-D3(BJ)": 0.38, "spread": "0.15 eV (28%)"}, "vibrations": "calculated", "log10_prefactor_per_second_at_250_C": 12.1, "notes_on_the_results": {"doubts": ["Its top is that of an earlier step, on the one way that DFT traced back from its path's start, and another way might be lower."]}}, "log10_rate_of_the_fastest_reaction_per_site_per_second": {"r²SCAN+rVV10": [0.8, 0.8, 0.8], "rev-vdW-DF2": [-0.6, -0.4, -0.2], "optB88-vdW": [0.5, 0.5, 0.6], "HSE06-D3(BJ)": [-1.8, -1.3, -0.9], "spread": [2.6, 2.1, 1.7]}, "other_reactions": [{"equation": "EtOH → OEt* + H*, by O–H scission", "doubts": ["Some of these results are doubtful; see the notes after them."], "notes_on_the_results": {"doubts": ["At 250 °C its product mostly falls back.", "Its reaction energy is that of a lower form of the product, to which no way was calculated."]}}]}, "SiO₂": {"cell": "1.45 nm², 101 atoms before the gas, 1×1 k-points and 540 eV", "whole_molecule": {"held_by": "1 hydrogen bond between its O and the face's H and 1 hydrogen bond between its H and the face's O", "shortest_distances_Å": {"its O to the face's H": 1.59, "its H to the face's O": 1.91}, "bader_charge_of_the_bound_molecule_e": 0.04, "binding_energy_eV": {"r²SCAN+rVV10": -1.0, "rev-vdW-DF2": -0.98, "optB88-vdW": -1.11, "HSE06-D3(BJ)": -1.01, "ωB97M-V": -0.96, "spread": "0.15 eV (15%)"}, "vibrations": "calculated", "desorption": {"log10_prefactor_per_second_at_250_C": 17.0, "log10_rate_constant_per_second": {"r²SCAN+rVV10": [6.3, 8.3, 9.7], "rev-vdW-DF2": [6.5, 8.5, 9.9], "optB88-vdW": [5.0, 7.3, 8.8], "HSE06-D3(BJ)": [6.1, 8.2, 9.6], "ωB97M-V": [6.7, 8.7, 10.0], "spread": [1.7, 1.4, 1.2]}}}, "fastest_reaction_by_r²SCAN+rVV10_at_250_C": {"equation": "OH* + EtOH → OEt* + H₂O", "doubts": ["Some of these results are doubtful; see the notes after them."], "sort": "condensation of its O–H with the face's O–H group", "lengths_at_its_top_Å": {"O–H, parting": 1.16, "Si–O, forming": 1.79, "H–O, forming": 1.18}, "barrier_eV": {"r²SCAN+rVV10": 1.32, "rev-vdW-DF2": 1.33, "optB88-vdW": 1.42, "HSE06-D3(BJ)": 1.5, "ωB97M-V": 1.47, "spread": "0.18 eV (14%)"}, "reaction_energy_with_the_by_product_in_the_gas_eV": {"r²SCAN+rVV10": -0.16, "rev-vdW-DF2": -0.16, "optB88-vdW": -0.21, "HSE06-D3(BJ)": -0.16, "ωB97M-V": -0.19, "spread": "0.05 eV (31%)"}, "desorption_barrier_of_the_by_product_eV": "The products lie under 0.1 eV higher apart than where the path ended, which may be a strained state.", "vibrations": "calculated", "log10_prefactor_per_second_at_250_C": 11.5, "notes_on_the_results": {"doubts": ["A stretch of its way has no located saddle, and a higher one may lie there.", "One of its bonds parts where no saddle was located, so its saddle is that of another stage."]}}, "log10_rate_of_the_fastest_reaction_per_site_per_second": {"r²SCAN+rVV10": [-3.2, -2.5, -2.2], "rev-vdW-DF2": [-3.6, -2.9, -2.5], "optB88-vdW": [-3.5, -2.5, -2.1], "HSE06-D3(BJ)": [-4.0, -4.3, -3.6], "ωB97M-V": [-4.3, -4.2, -3.7], "spread": [1.1, 1.8, 1.6]}, "other_reactions": [{"equation": "EtOH → OEt* + H*, by O–H scission, opening one of the face's Si–O bonds", "notes_on_the_results": {"doubts": ["At 250 °C its product mostly falls back.", "A path with a saddle 0.37 eV lower was passed over, for its poorer product or its other stages."]}}]}}, "inhibitor_layers": {"oxidised Cu": {"form": "a layer of C₂H₅O from EtOH, held by O–Cu bonds, in place of some of the face's OH (EtOH + OH* → C₂H₅O* + H₂O)", "molecules_in_the_cell": 8, "molecules_per_nm2": 5.6, "height_Å": 2.8, "bonds_to_the_face": {"O–Cu": {"for_each_molecule": 2.0, "mean_Å": 1.85}}, "share_of_the_face_hidden_from_above": 0.93, "widest_opening_from_above_Å": 0.6, "widest_opening_with_one_missing_Å": 3.1, "energy_of_adding_the_first_eV": {"r²SCAN+rVV10": -0.18, "rev-vdW-DF2": -0.14, "optB88-vdW": -0.21, "HSE06-D3(BJ)": -0.2, "spread": "0.07 eV (39%)"}, "loss_by_heat": {"equation": "C₂H₅O* → C₂H₄ + OH*", "top_eV": {"r²SCAN+rVV10": 2.42, "rev-vdW-DF2": 2.44, "optB88-vdW": 2.49, "HSE06-D3(BJ)": 3.1, "spread": "0.68 eV (28%)"}, "reaction_energy_with_the_by_product_in_the_gas_eV": {"r²SCAN+rVV10": 0.98, "rev-vdW-DF2": 0.85, "optB88-vdW": 0.93, "HSE06-D3(BJ)": 0.98, "spread": "0.13 eV (13%)"}, "vibrations": "calculated", "log10_rate_per_molecule_per_second": {"r²SCAN+rVV10": [-13.5, -8.3, -4.8], "rev-vdW-DF2": [-13.7, -8.5, -5.0], "optB88-vdW": [-14.4, -9.0, -5.4], "HSE06-D3(BJ)": [-21.6, -14.9, -10.3], "spread": [8.1, 6.6, 5.5]}}, "loss_by_H₂O": {"equation": "C₂H₅O* + H₂O → EtOH + OH*", "top_eV": {"r²SCAN+rVV10": 0.54, "rev-vdW-DF2": 0.73, "optB88-vdW": 0.7, "HSE06-D3(BJ)": 0.7, "spread": "0.19 eV (35%)"}, "reaction_energy_with_the_by_product_in_the_gas_eV": {"r²SCAN+rVV10": 0.21, "rev-vdW-DF2": 0.16, "optB88-vdW": 0.26, "HSE06-D3(BJ)": 0.18, "spread": "0.10 eV (48%)"}, "vibrations": "calculated", "log10_rate_per_molecule_per_second": {"r²SCAN+rVV10": [-4.8, -3.5, -2.6], "rev-vdW-DF2": [-7.1, -5.4, -4.2], "optB88-vdW": [-6.7, -5.1, -3.9], "HSE06-D3(BJ)": [-6.8, -5.1, -3.9], "spread": [2.3, 1.9, 1.6]}}}, "SiO₂": {"form": "a layer of C₂H₅O from EtOH, held by O–Si bonds, in place of some of the face's OH (EtOH + OH* → C₂H₅O* + H₂O)", "molecules_in_the_cell": 5, "molecules_per_nm2": 3.4, "height_Å": 2.1, "bonds_to_the_face": {"O–Si": {"for_each_molecule": 1.0, "mean_Å": 1.61}}, "hydrogen_bonds": {"the face's O–H to its O": {"for_each_molecule": 0.2, "mean_Å": 2.04}}, "share_of_the_face_hidden_from_above": 0.62, "widest_opening_from_above_Å": 4.2, "widest_opening_with_one_missing_Å": 4.8, "face's_protons_left_in_the_cell": {"O–H": 1}, "energy_of_adding_the_first_eV": {"r²SCAN+rVV10": -0.2, "rev-vdW-DF2": -0.21, "optB88-vdW": -0.29, "HSE06-D3(BJ)": -0.23, "ωB97M-V": -0.24, "spread": "0.09 eV (45%)"}, "loss_by_heat": {"equation": "C₂H₅O* + H* → EtOH", "doubts": ["Some of these results are doubtful; see the notes after them."], "top_eV": {"rev-vdW-DF2": 1.51, "optB88-vdW": 1.58, "HSE06-D3(BJ)": 1.62, "ωB97M-V": 1.69}, "reaction_energy_with_the_by_product_in_the_gas_eV": {"r²SCAN+rVV10": 2.22, "rev-vdW-DF2": 2.04, "optB88-vdW": 2.22, "HSE06-D3(BJ)": 2.13, "ωB97M-V": 2.23, "spread": "0.19 eV (9%)"}, "vibrations": "calculated", "log10_rate_per_molecule_per_second": {"r²SCAN+rVV10": [-8.2, -3.4, -0.4], "rev-vdW-DF2": [-6.0, -1.8, 0.8], "optB88-vdW": [-8.2, -3.4, -0.2], "HSE06-D3(BJ)": [-7.1, -2.7, 0.0], "ωB97M-V": [-8.3, -3.6, -0.7], "spread": [2.3, 1.8, 1.5]}, "notes_on_the_results": {"doubts": ["Another proposed path, which might be lower, came to nothing in DFT.", "The step C₂H₅O* + H* → EtOH uses up a cell's 1 remaining acidic H, so by itself it can take at most 1 of its 5 molecules, and only thins the layer."]}}, "loss_by_H₂O": {"equation": "C₂H₅O* + H₂O → EtOH + OH*", "doubts": ["Some of these results are doubtful; see the notes after them."], "top_eV": {"r²SCAN+rVV10": 0.95, "rev-vdW-DF2": 0.96, "optB88-vdW": 0.94, "HSE06-D3(BJ)": 1.08, "ωB97M-V": 1.06, "spread": "0.14 eV (15%)"}, "reaction_energy_with_the_by_product_in_the_gas_eV": {"r²SCAN+rVV10": 0.12, "rev-vdW-DF2": 0.15, "optB88-vdW": 0.23, "HSE06-D3(BJ)": 0.16, "ωB97M-V": 0.18, "spread": "0.11 eV (92%)"}, "vibrations": "calculated", "log10_rate_per_molecule_per_second": {"r²SCAN+rVV10": [-9.5, -7.3, -5.9], "rev-vdW-DF2": [-9.6, -7.4, -5.9], "optB88-vdW": [-9.4, -7.3, -5.8], "HSE06-D3(BJ)": [-11.0, -8.6, -6.9], "ωB97M-V": [-10.9, -8.4, -6.8], "spread": [1.6, 1.3, 1.1]}, "notes_on_the_results": {"doubts": ["Another proposed path, which might be lower, came to nothing in DFT."]}}, "notes_on_the_results": {"doubts": ["By r²SCAN+rVV10 this form wouldn't be taken up in 100 s at 100 Pa and then stay for a second, between 100 and 300 °C, so the layer may not form."]}}}, "precursor_on_a_full_layer": {"oxidised Cu": {"cell": "1.43 nm², with 168 atoms in the slab and its layer, 1×1 k-points and a cutoff of 540 eV", "not_searched": ["The layer leaves no site for exchange of its Cl with the face's O–H.", "The products of scission of its Hf–Cl bond didn't keep their bonds as DFT relaxed them."], "whole_molecule": {"held_by": "no bond or hydrogen bond, going by distances", "shortest_distances_Å": {"its Hf to an inhibitor's H": 2.79}, "height_of_its_Hf_above_the_undisturbed_layer's_highest_heavy_atom_Å": 3.4, "bader_charge_of_the_bound_molecule_e": 0.0, "binding_energy_eV": {"r²SCAN+rVV10": -0.36, "rev-vdW-DF2": -0.3, "optB88-vdW": -0.46, "HSE06-D3(BJ)": -0.45, "spread": "0.16 eV (44%)"}, "vibrations": "estimated", "desorption": {"log10_rate_constant_per_second": {"r²SCAN+rVV10": ["at once", "at once", "at once"], "rev-vdW-DF2": ["at once", "at once", "at once"], "optB88-vdW": [12.3, "at once", "at once"], "HSE06-D3(BJ)": [12.4, "at once", "at once"]}}}, "log10_rate_of_the_fastest_reaction_per_site_per_second": {"r²SCAN+rVV10": [-5.6, -4.5, -3.8], "rev-vdW-DF2": [-9.1, -7.4, -6.2], "optB88-vdW": [-6.6, -5.3, -4.5], "HSE06-D3(BJ)": [-4.8, -3.9, -3.3], "spread": [4.3, 3.5, 2.9]}}, "SiO₂": "It wasn't calculated, since this layer isn't shown to stay at any of these temperatures, by any of the methods."}, "precursor_on_a_layer_with_one_molecule_missing": {"oxidised Cu": {"cell": "1.43 nm², with 162 atoms in the slab and its layer, 1×1 k-points and a cutoff of 540 eV", "whole_molecule": {"held_by": "bonding of its Hf to the face's O and hydrogen bonding of its Cl to the face's H", "shortest_distances_Å": {"its Cl to the face's H": 2.51, "its Hf to the face's O": 2.16}, "height_of_its_Hf_above_the_undisturbed_layer's_highest_heavy_atom_Å": 0.3, "bader_charge_of_the_bound_molecule_e": -0.09, "binding_energy_eV": {"r²SCAN+rVV10": -1.01, "rev-vdW-DF2": -0.65, "optB88-vdW": -0.9, "HSE06-D3(BJ)": -1.1, "spread": "0.45 eV (45%)"}, "vibrations": "estimated", "desorption": {"log10_prefactor_per_second_at_250_C": 17.4, "log10_rate_constant_per_second": {"r²SCAN+rVV10": [5.3, 7.7, 9.2], "rev-vdW-DF2": [9.7, 11.2, 12.2], "optB88-vdW": [6.7, 8.8, 10.2], "HSE06-D3(BJ)": [4.3, 6.8, 8.5], "spread": [5.4, 4.4, 3.7]}}}, "fastest_reaction_by_r²SCAN+rVV10_at_250_C": {"equation": "HfCl₄ → HfCl₃* + Cl*", "doubts": ["Some of these results are doubtful; see the notes after them."], "sort": "scission of its Hf–Cl bond", "lengths_at_its_top_Å": {"Hf–Cl, parting": 2.47, "Hf–O, forming": 2.11, "Cl–Cu, forming": 2.58}, "barrier_eV": {"r²SCAN+rVV10": 0.1, "rev-vdW-DF2": 0.17, "optB88-vdW": 0.19, "HSE06-D3(BJ)": 0.21, "spread": "0.11 eV (110%)"}, "top_eV": {"r²SCAN+rVV10": -0.91, "rev-vdW-DF2": -0.48, "optB88-vdW": -0.71, "HSE06-D3(BJ)": -0.89, "spread": "0.43 eV (47%)"}, "reaction_energy_eV": {"r²SCAN+rVV10": -1.6, "rev-vdW-DF2": -1.43, "optB88-vdW": -1.63, "HSE06-D3(BJ)": -1.81, "spread": "0.38 eV (24%)"}, "vibrations": "calculated and from the clean face and estimated", "log10_prefactor_per_second_at_250_C": 12.9, "notes_on_the_results": {"doubts": ["By r²SCAN+rVV10 at 250 °C its product mostly falls back, so its rate rests on the assumed further step, and would be higher if that is quicker.", "Its product is a neutral HfHOCl₃ with no bond to the face or the layer, which could desorb. That wasn't calculated, so its rate isn't that of anything's staying, and leaves out any escape before that product falls back.", "Its own way in had a hump, which isn't counted, since in the learned potential another pose gets to the face more easily. No path between the two was searched.", "Other bonds changed too, or an inhibitor was pushed up, and the energies include that."]}}, "other_reactions": [{"equation": "O–H* + HfCl₄ → O–HfCl₃* + HCl", "r²SCAN+rVV10": {"top_eV": -0.15, "reaction_energy_with_the_by_product_in_the_gas_eV": -0.21}}]}, "SiO₂": "It wasn't calculated, since this layer isn't shown to stay at any of these temperatures, by any of the methods."}, "comparison": {"about": "These are calculated steps on ideal slabs, and no forecast of whether or where a film grows, even where the methods agree. A rule that we built on such steps called 22 of 50 published cases of selective deposition rightly (44%), where always saying “no selectivity” gets 25. What follows comes from the same states as the rates above. The precursor's uptake is how often an empty site gains it for at least a second. Where the bound molecule stays that long, every collision is assumed to count, less any that a calculated saddle before that state turns back. Otherwise it's the collisions times the chance of its likeliest reaction that leaves its central atom there. It has a range where a product can fall back or carry that atom off, or where the whole molecule, if it ignored its neighbours, would fill most sites but leaves within a second, as the further step that uses that state up takes a second or no time. Where r²SCAN+rVV10 has a by-product leave within that second, its calculated exit is the further step, and gives no range. By our own criterion the inhibitor stays where a lone molecule takes the layer's form within 100 s at 100 Pa, and then can't return to the gas within a second. A form that loses an H to a metal, or an acidic one to a bare metallic nitride's N or a metal's adsorbed O (whose hop to the metal is assumed), stays instead unless it's over 0.2 eV uphill in free energy, with that H adsorbed or gone as H₂ at 0.1 Pa, and always where we lack the H's energy. The layer is then taken to be complete, unless heat removes one of its molecules, or takes one over the top of a scission on a metal (other than a β hydrogen's), within a second, which may only thin it, and the precursor then has no rate. Nor has it where a form that wouldn't last crosses such a top, or loses one of two fragments other than H, sooner than it returns to the gas. Otherwise, where no form stays the surface is taken to be clean, though a few molecules may still break there, and where only another form does, whose layer wasn't calculated, the precursor has no rate. A layer is full by our own cut-off on what a further molecule gains, and a missing molecule's site is as it was before the inhibitor came. Further bonds, cross-links and reactions of a molecule's leftover ligands are left out, and only a few sorts of loss were searched. A form that has given off a by-product is assumed not to return, though on a hydroxylated oxide it might, by taking a neighbouring OH's proton.", "the_inhibitor's_fate": {"oxidised Cu": {"r²SCAN+rVV10": ["stays", "stays", "stays"], "rev-vdW-DF2": ["stays", "stays", "stays"], "optB88-vdW": ["stays", "stays", "stays"], "HSE06-D3(BJ)": ["stays", "stays", "stays"]}, "SiO₂": {"r²SCAN+rVV10": ["reacts too slowly to stay", "reacts too slowly to stay", "reacts too slowly to stay"], "rev-vdW-DF2": ["reacts too slowly to stay", "reacts too slowly to stay", "reacts too slowly to stay"], "optB88-vdW": ["reacts too slowly to stay", "reacts too slowly to stay", "reacts too slowly to stay"], "HSE06-D3(BJ)": ["reacts too slowly to stay", "reacts too slowly to stay", "reacts too slowly to stay"], "ωB97M-V": ["reacts too slowly to stay", "reacts too slowly to stay", "reacts too slowly to stay"]}}, "log10_of_the_precursor's_uptake_on_oxidised Cu_over_that_on_SiO₂": {"without the inhibitor": {"r²SCAN+rVV10": [0.0, 0.0, 0.0], "rev-vdW-DF2": [0.0, 0.3, 0.7], "optB88-vdW": [0.0, 0.0, 0.0], "HSE06-D3(BJ)": [0.0, 0.0, 0.0], "spread": [0.0, 0.3, 0.7]}}, "at_250_C": {"the inhibitor": "By r²SCAN+rVV10, on oxidised Cu the inhibitor stays, and on SiO₂ it reacts too slowly to stay. On SiO₂ the inhibitor would react in about 10^2.5 s, so a longer dose or a slightly lower barrier would leave some of it.", "without the inhibitor": "By r²SCAN+rVV10, on oxidised Cu the precursor is taken up by reacting (O–H* + HfCl₄ → O–HfCl₃* + HCl), at about 10^4 s⁻¹. On SiO₂ the precursor is taken up by reacting (O–H* + HfCl₄ → O–HfCl₃* + HCl), at about 10^4 s⁻¹. Its calculated uptake is within tenfold on the two by all 4 methods. It's over 1 s⁻¹ on both by all 4 methods."}}}